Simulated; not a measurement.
{"formula": "CeCuSe2", "space_group": "P2_1/c", "property": "refractive index and optical absorption", "method": {"name": "r²SCAN by independent particles, moved to HSE06's gap, without excitons, local fields, phonons or spin–orbit coupling", "program": "dft", "known_error": "We have no test on magnets, and in our tests on 54 other crystals with direct gaps over 1.2 eV, it missed the refractive index measured below the gap by 3% on average."}, "notes": ["Spin–orbit coupling, which is left out, splits a partly filled f shell, and may change the gap and this spectrum markedly.", "The onsets share the error of HSE06's gap. We have no test on such magnets, and in our tests on 44 magnetic insulators of 3d metals HSE06 missed the measured gap by 0.7 eV on average.", "The remaining notes are on the crystal's structure and ground state.", "r²SCAN leaves the 4f electron of trivalent Ce at the Fermi level, which can make an insulator a metal. A partly filled 4f shell has several states in r²SCAN, and a calculation can end in one that is up to 0.1 eV per atom above the lowest.", "Beside the open 4f shell of trivalent Ce, Eu or Yb, the gap in r²SCAN usually opens at the 4f levels, and was 4 to 8 times too narrow in our tests on five oxides.", "r²SCAN can choose the wrong magnetic order, or give one to a crystal that really has none."], "caution": "Some of these results are doubtful; see the notes after them.", "values": {"refractive_index_at_long_wavelengths": 2.9, "electronic_permittivity": 8.38, "refractive_index_at_589_nm": 3.1, "refractive_index_at_589_nm_by_polarisation": {"at 8° from a": 2.97, "along b": 3.11, "nearly perpendicular to the ab plane": 3.22}, "birefringence_at_long_wavelengths": 0.139, "birefringence_at_589_nm": 0.257, "abbe_number": null, "onset_of_direct_absorption_at_1_per_μm_eV": 1.7, "onset_above_band_gap_eV": 0.04, "onset_of_direct_absorption_at_10_per_μm_eV": 2.61, "direct_absorption_at_589_nm_per_μm": 3.9, "efficiency_of_an_ideal_solar_cell_0.5_μm_thick_by_direct_absorption_percent": 26.9}, "structure": {"cell": {"a": 6.808, "b": 7.519, "c": 7.197, "beta": 97.25}, "sites": [["Ce", "4e", 0.1922, 0.0497, 0.3025], ["Cu", "4e", 0.4306, 0.6574, 0.4531], ["Se", "4e", 0.0883, 0.7244, 0.4979], ["Se", "4e", 0.4082, 0.1144, 0.721]], "relaxed_in": "r²SCAN", "starting_structure": "a measured one from the Crystallography Open Database"}, "ground_state": {"method": "r²SCAN", "program": "dft", "energy_above_hull_meV_per_atom": 0, "magnetic_order": "ferromagnetic", "kind_of_order_is_decided_in_this_method": false}, "notes_on_the_results": {"notes": ["Every transition is moved up by 1.03 eV, which makes the least direct gap 1.66 eV, as in HSE06. That is also its band gap.", "The transition across r²SCAN's least direct gap, at Γ, is weak: its Kane energy 2|p|²/m is 0.20 eV, as a mean over polarisations. The first transition at that point whose mean Kane energy is 1 eV or more lies 0.64 eV higher.", "Some polarisation reaches 1 per μm at 1.66 eV, and at 1.81 eV all of them do, a spread of 0.15 eV. The first polarisation lies at 36° from c and the last along b, 90° apart.", "Up to 9 eV, the mean ε₂, smoothed, has peaks of 1.5 at 2.0 eV, 9.7 at 3.8 eV and 8.9 at 6.4 eV.", "Light of 589 nm lies above the direct gap, so the index there is the real part of a complex one, which we haven't tested and which can change fast with the wavelength. The mean index rises by 0.2475 from 656 to 486 nm, for an Abbe number of 8.5, which doesn't count, since the crystal absorbs at or near those wavelengths.", "Sunlight (AM1.5G) offers 23.8 mA/cm² above the band gap of 1.66 eV, of which a film 500 nm thick on a mirror, with no reflection at its front, absorbs 21.6. With only the radiative loss of a perfect absorber with that gap, a film's efficiency would be 26.9%. That is as uncertain as the absorption near the edge.", "The shift exceeds the gap that it corrects, so the strength of the absorption near the edge is uncertain. Where that absorption is strong, the index is uncertain too, even at long wavelengths. In a magnet one shift for all transitions is crude, and those within an ion's own shell, which colour many such crystals, are missing. r²SCAN misplaces the f levels of Ce, so the transitions from or to them are unreliable.", "The remaining notes are on the crystal's structure and ground state.", "The magnetic order is undecided, since the lowest states are too close to rank with confidence.", "The gap depends on the order: in r²SCAN and on the same k-points, another state, with opposed spins and no net moment, has a gap that is 0.12 eV wider."]}, "run_times": {"this_property": ["HSE06 single point with band energies (16 atoms, 3×3×3 k-mesh, bands at 8 k-points, spin-polarised): 42 min on 16 vCPUs (AMD EPYC).", "r²SCAN single point with independent-particle optics, with its SCF unconverged, 4 runs (16 atoms, 120 k-points, spin-polarised): from 4.8 min (1 k-point for the optics, 72 empty bands) to 11 min (117 empty bands) on 16 vCPUs (AMD EPYC), summing to 33 min.", "r²SCAN single point with independent-particle optics, 2 runs (16 atoms, 120 k-points, spin-polarised): 7.1 min (1 k-point for the optics, 72 empty bands) and 30 min (117 empty bands) on 32 vCPUs (AMD EPYC).", "Together these used 39 vCPU-hours."]}}